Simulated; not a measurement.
{"formula": "C4H4B2N20", "space_group": "P-1", "property": "relaxed structure and formation energy", "method": {"name": "r²SCAN+rVV10", "program": "dft", "known_error": "On molecular and organic crystals with hydrogen in our tests, none with a Hubbard U, it put 14 formation energies 0.1 eV per atom below their measured enthalpies, and made volumes 5% too small, on average. Its competing phases and elements may have used any of our builds. Put on one zero, their energies agreed within 0.13 meV per atom in nine of ten, but about one magnetic run in fifty ended in another state."}, "notes": ["A learned potential took the relaxation's first steps, and DFT finished it. No distortion of lower symmetry was looked for, except any that an order of spins or orbitals brings, so the crystal may be unstable against one.", "The hull is built from a list of measured and predicted phases of these elements, in the same method. Most of those were relaxed by a learned potential and then loosely by DFT, which in a few left the potential's cell as it was.", "The cohesive energy is relative to free atoms, and not to free molecules.", "An organic compound can lie far above the hull and still keep, since its bonds change only over high barriers.", "A label such as C1 counts that element's sites, in the structure's order.", "The formation energy is relative to graphite, H₂ molecules, α-rhombohedral B and N₂ molecules.", "Our list of phases has no other structure of this formula, so none was compared.", "In a crystal of molecules, the gap in r²SCAN+rVV10 was typically 35 to 45% narrower than by G₀W₀ in our tests."], "values": {"formation_energy_eV_per_atom": 0.239, "energy_above_hull_meV_per_atom": 525, "cohesive_energy_eV_per_atom": 4.72, "band_gap_eV": 2.01, "gap_is_direct": false, "least_direct_gap_eV": 2.06, "density_g_per_cm3": 1.71, "volume_Å3_per_atom": 11.48, "magnetic_order": "none", "dimensions_of_bonding": 0, "is_polar": false, "nearest_neighbours_Å": {"C–H": 1.08, "N–N": 1.13, "C–N": 1.34, "B–N": 1.51}, "neighbours": {"C1 and C2": "1 H at 1.08 Å, 1 N at 1.34 Å and 1 C at 1.38 Å (N–C–C 120 to 121°)", "H1 and H2": "1 C at 1.08 Å", "B": "4 N at 1.51 to 1.63 Å", "N1, N4 and N7": "1 N at 1.13 to 1.14 Å", "N2": "2 C at 1.34 Å (120° apart) and 1 B at 1.63 Å", "N3, N6 and N8": "2 N at 1.13 to 1.21 Å (174 to 175° apart)", "N5, N9 and N10": "1 N at 1.21 Å and 1 B at 1.51 to 1.53 Å (N–N–B 119 to 122°)"}, "lowest_mixture_of_other_formulas": [{"formula": "N2", "space_group": "P4_2/mnm", "share_of_atoms": 0.467, "formation_energy_eV_per_atom": -0.047, "structure_is_from": "the Materials Project"}, {"formula": "C3H6N6", "space_group": "P2_1/c", "share_of_atoms": 0.333, "formation_energy_eV_per_atom": -0.23}, {"formula": "BN", "space_group": "P6_3/mmc", "share_of_atoms": 0.133, "formation_energy_eV_per_atom": -1.409, "structure_is_from": "the Materials Project"}, {"formula": "C", "share_of_atoms": 0.067}], "energy_above_that_mixture_meV_per_atom": 525}, "measured": ["Measured at 193 K: a = 6.766 Å, b = 7.147 Å, c = 8.240 Å, α = 66.59°, β = 83.47° and γ = 84.45° (Inorganic Chemistry, 2001; COD 4319420). The relaxed volume is 5.0% smaller. In the measured cell, the relaxed fractional coordinates put every atom but H within 0.12 Å of its measured place, and every H within 0.25 Å. A measured place of H is often rough, above all where it was found with X-rays, which hardly see H and put it too near the atom that it is bonded to.", "Measured: volume 12.09 Å³/atom (193 K, diffraction)."], "structure": {"cell": {"a": 6.69, "b": 7.056, "c": 8.08, "alpha": 65.34, "beta": 84.32, "gamma": 85.09}, "sites": [["C", "2i", 0.008, 0.4553, 0.1778], ["C", "2i", 0.1463, 0.417, 0.9193], ["H", "2i", 0.0165, 0.419, 0.3208], ["H", "2i", 0.2643, 0.3485, 0.8574], ["B", "2i", 0.3274, 0.2187, 0.2202], ["N", "2i", 0.1249, 0.7374, 0.3666], ["N", "2i", 0.1522, 0.3739, 0.0965], ["N", "2i", 0.1712, 0.8898, 0.3641], ["N", "2i", 0.1911, 0.8963, 0.9055], ["N", "2i", 0.2171, 0.045, 0.3774], ["N", "2i", 0.3611, 0.8711, 0.9027], ["N", "2i", 0.3871, 0.2986, 0.5986], ["N", "2i", 0.4058, 0.3166, 0.4518], ["N", "2i", 0.4368, 0.3453, 0.2926], ["N", "2i", 0.4582, 0.1509, 0.0902]], "relaxed_in": "r²SCAN+rVV10", "before_relaxation": {"source": "a measured one from the Crystallography Open Database", "space_group": "P-1", "cell": {"a": 6.766, "b": 7.147, "c": 8.24, "alpha": 66.59, "beta": 83.47, "gamma": 84.45}, "sites": [["C", "2i", 0.0013, 0.4603, 0.1734], ["C", "2i", 0.1473, 0.4138, 0.9239], ["H", "2i", 0.002, 0.433, 0.292], ["H", "2i", 0.25, 0.355, 0.871], ["B", "2i", 0.3195, 0.2206, 0.2219], ["N", "2i", 0.1262, 0.7495, 0.3642], ["N", "2i", 0.1482, 0.3754, 0.0968], ["N", "2i", 0.1669, 0.901, 0.3611], ["N", "2i", 0.2017, 0.8912, 0.9046], ["N", "2i", 0.2046, 0.0579, 0.373], ["N", "2i", 0.3694, 0.8705, 0.8996], ["N", "2i", 0.3772, 0.3057, 0.5894], ["N", "2i", 0.3954, 0.3216, 0.4463], ["N", "2i", 0.4255, 0.3486, 0.2894], ["N", "2i", 0.4496, 0.1451, 0.0958]]}}, "notes_on_the_results": {"notes": ["Its volume ends 5% smaller than in the measured structure from which it began. The calculation leaves out thermal and zero-point expansion.", "The strongest bonds, judged by their lengths, form separate C₄H₄B₂N₂₀ groups, and the shortest contact between those is H–N at 2.32 Å. Between atoms other than H it is N–N at 3.00 Å.", "No moments survive from a start with parallel spins.", "The band gap is indirect, from the zone-boundary point k = (0.5, 0, 0.5) to Γ. The least direct gap lies at the zone-boundary point k = (0, 0, 0.5). Here k is in the reciprocal axes of the conventional cell."]}, "run_times": {"relaxation_and_ground_state": ["The learned potential PET-MAD, first guess at the structure, which DFT may not use (30 atoms): 15 s on 4 vCPUs (Intel Xeon).", "r²SCAN+rVV10 single point (30 atoms, 32 k-points, spin-polarised): 8 s on 16 vCPUs (AMD EPYC).", "r²SCAN+rVV10 relaxation, 2 runs (30 atoms): 13 s (120 k-points, 2 steps) and 25 s (32 k-points, 15 steps) on 16 vCPUs (AMD EPYC).", "r²SCAN+rVV10 single point with band energies, 2 runs (30 atoms, 36 k-points): 12 s (bands at 51 k-points) and 14 s (bands at 125 k-points) on 16 vCPUs (AMD EPYC).", "Together these used 20 vCPU-minutes."]}}